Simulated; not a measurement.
{"molecule": "Ag(CNMe)", "what": "How (methyl isocyanide)silver ionises, takes up an electron and breaks into ions, in the gas", "formula": "C2H3AgN", "ligands": {"CNMe": "methyl isocyanide"}, "about": "Each species is calculated as one molecule in vacuum, in its lowest form found. Molecules are chosen to fill series, and some have never been made.", "series": ["The ions of M(CNMe), in the gas", "The ions of AgL (L neutral), in the gas", "Ions by the loss of CNMe from M(CNMe), in the gas", "Ions by the loss of L from AgL (L neutral), in the gas"], "method": {"program": "PySCF 2.15.1, with density fitting. Our own code converges most of its orbitals, by direct minimisation, moves the atoms, and does some of its sums in a faster order.", "structures": "Relaxed in ωB97X-D3(BJ) and def2-TZVP (def2-SVP on C and H past 12 atoms), with core potentials beyond Kr, and with diffuse s and p functions for an anion. Differences of its forces gave the harmonic vibrations. Hirshfeld's charges and spins rest on spherical, spin-restricted Hartree–Fock atoms in their ground configurations, with fractional fillings.", "search": "A neutral's shapes, conformers and spins were searched with the learned potential OrbMol-v2, and then with DFT. Each ion was relaxed in its likely spins, first in def2-SVP, from the neutral's structure, from forms that the potential proposed and, with up to 8 atoms, from stretched and bent ones. It's the lowest form that any start reached, even if its bonds changed. Other isomers weren't searched for, and may lie lower. For Ag(CNMe), a low form with other bonds that the search had passed over was then tried in ωB97M-V. Whatever its spin, such a further form is given only if, with the shared terms, it's over 0.05 eV below the first in ωB97M-V, and below it in another functional too.", "energies": "Differences of single points on those structures, with all electrons and scalar relativity (X2C), in x2c-TZVPPall with diffuse s, p and d functions (on H, x2c-TZVPall with a diffuse s). Each electronic state is the lowest found in ωB97X-D3(BJ), and the other methods start from it. Open shells are unrestricted, and so is a singlet where that was found to lower it. The main method is ωB97M-V, whose VV10 term is added after convergence, and B2GP-PLYP is a double hybrid. Each species has the spin that is lowest in ωB97M-V, unless all three other functionals put another lower. PBE0, and r²SCAN more so, tend to spread a hole or an extra electron too widely, which makes such ions too stable. An anion counts only if it holds its electron, in ωB97M-V and at its own structure, since the energy of one that doesn't depends on the basis.", "CCSD(T)": "On BHandHLYP's determinant of the same state, in x2c-QZVPPall with diffuse s to f functions (on H, x2c-TZVPPall with diffuse s and p). The empty orbitals are cut to the natural ones with fillings over about 10⁻⁴, and MP2 adds the rest. The valence is correlated, with the outer core of groups 1 to 12 and the filled d shell of groups 13 and 14. It isn't extrapolated to a complete basis.", "shared_terms": "Every method's value includes the same spin–orbit shift, from two-component X2C with Boettger's screening, in a split-valence basis, with 30% exact and 70% non-collinear Slater exchange, whose spin part is scaled where a transition metal's spin would otherwise change. In tests that scaling itself lowered a state by up to 0.14 eV (2% of an ionisation energy), and which states had it isn't recorded. The shift can also miss much of a degenerate level's lowering, which matters most in small radicals of heavy metals. Adiabatic values and thresholds are for 0 K, with the same unscaled zero-point energies. Vertical ones have none. An affinity is positive where the anion lies below the neutral.", "neutrals_whose_search_was_refined_in_PBE0-D3(BJ)_in_dft": ["CNMe"]}, "checks_against_measurements": ["On 24 measured vertical ionisation energies of transition metals' compounds (d⁰ and d¹⁰ halides and oxides, metallocenes and two carbonyls), ωB97M-V is off by a mean of 0.22 eV (2.3%), which passes the limit of 5% that was set beforehand, as do its trends. It had no case like this one, so this counts as unchecked.", "On 23 measured adiabatic ionisation energies of transition metals' compounds (small oxides, carbonyls, Cp compounds and three monofluorides), ωB97M-V is off by a mean of 0.22 eV (2.9%), which passes the limit of 5% that was set beforehand, as do its trends. It had no case like this one, so this counts as unchecked.", "On 36 measured adiabatic electron affinities of transition metals' compounds (mostly oxides and carbonyls, with only two halides), ωB97M-V is off by a mean of 0.20 eV (9.8%), which passes the limit of 12% that was set beforehand, as do its trends. It had no case like this one, so this counts as unchecked.", "On 14 measured vertical detachment energies (two thirds of them of metal halides' closed-shell anions), ωB97M-V is off by a mean of 0.13 eV (2.7%), but that is too few to judge. It gave no value for 1 more. Its mean signed error is -2.0%, and its largest is 0.22 eV. Its differences between related molecules are 17% off, and 5 of the 5 that are clearly not zero have the right sign. The other methods' mean errors are PBE0-D3(BJ) 11.1% on 14, r²SCAN-D4 15.0% on 14, B2GP-PLYP-D3(BJ) 5.4% on 14, CCSD(T) 1.2% on 14.", "On 16 measured thresholds of dissociative ionisation (of halomethanes, three hydrides and three carbonyls), ωB97M-V is off by a mean of 0.25 eV (2.1%), which passes the limit of 3% that was set beforehand, as do its trends. It had no case like this one, so this counts as unchecked.", "Vertical affinities and the other thresholds have no check of their own."], "check_of_the_search": "120 of these molecules, of up to 25 atoms, were drawn at random and calculated again from other starts, with twice the search. Of 63 main-group ones, 59 kept their ionisation energies and adiabatic affinity within 0.05 eV (about 0.5% of an ionisation energy), and in 1 a value changed by over 0.2 eV or only one search found the ion. Of 57 with a transition metal, 54 kept their ionisation energies and adiabatic affinity within 0.05 eV (about 0.5% of an ionisation energy), and in none a value changed by over 0.2 eV or only one search found the ion.", "check_in_a_second_code": "Psi4 1.11 repeated ωB97M-V's single points for 56 small molecules drawn at random, from its own first guess and with no search for the electronic state. Of 99 adiabatic ionisation energies and affinities, 88 agree within 0.02 eV (about 0.2% of an ionisation energy, or 1% of an affinity), and 9 differ by over 0.1 eV. In 8 of those Psi4's total energies are the higher, as they would be if it stopped in a higher state. The median difference is 0.3 meV. ", "ionisation": {"vertical_ionisation_energy": {"eV": {"ωB97M-V": 5.47, "PBE0-D3(BJ)": 5.75, "r²SCAN-D4": 5.94, "B2GP-PLYP-D3(BJ)": 5.67, "CCSD(T)": 5.69}, "agreement": "They agree on its sign, and span 0.47 eV (9% of ωB97M-V's).", "of_which_eV": {"spin–orbit": 0.0}}, "adiabatic_ionisation_energy": {"eV": {"ωB97M-V": 5.24, "PBE0-D3(BJ)": 5.48, "r²SCAN-D4": 5.65, "B2GP-PLYP-D3(BJ)": 5.4, "CCSD(T)": 5.42}, "agreement": "They agree on its sign, and span 0.41 eV (8% of ωB97M-V's).", "of_which_eV": {"zero-point": 0.04, "spin–orbit": 0.0}}, "the_ion's_relaxation_from_the_neutral's_structure_in_ωB97M-V_eV": -0.26, "the_orbital_that_is_emptied_in_ωB97M-V": {"percent_on": {"Ag 5s": 78, "C 2s": 7, "beyond the free atoms' filled and partly filled shells": 10}, "rms_radius_Å": 2.0, "without_that_electron_it_is_a": "singlet"}}, "attachment": {"vertical_electron_affinity": {"eV": {"ωB97M-V": 0.06, "PBE0-D3(BJ)": 0.18, "r²SCAN-D4": 0.25, "B2GP-PLYP-D3(BJ)": 0.14, "CCSD(T)": 0.25}, "agreement": "They agree on its sign, and span 0.19 eV (317% of ωB97M-V's).", "of_which_eV": {"spin–orbit": 0.0}}, "adiabatic_electron_affinity": {"the_ion_is": "loosely held pieces", "eV": {"ωB97M-V": 1.29, "PBE0-D3(BJ)": 1.26, "r²SCAN-D4": 1.22, "B2GP-PLYP-D3(BJ)": 1.33, "CCSD(T)": 1.48}, "agreement": "They agree on its sign, and span 0.26 eV (20% of ωB97M-V's).", "of_which_eV": {"zero-point": 0.01, "spin–orbit": 0.0}}, "anion's_vertical_detachment_energy": {"the_ion_is": "loosely held pieces", "eV": {"ωB97M-V": 1.52, "PBE0-D3(BJ)": 1.55, "r²SCAN-D4": 1.66, "B2GP-PLYP-D3(BJ)": 1.59, "CCSD(T)": 1.74}, "agreement": "They agree on its sign, and span 0.22 eV (14% of ωB97M-V's).", "of_which_eV": {"spin–orbit": 0.0}}, "the_ion's_relaxation_from_the_neutral's_structure_in_ωB97M-V_eV": -1.21, "the_extra_electron's_orbital_in_the_relaxed_anion_in_ωB97M-V": {"percent_on": {"Ag 5s": 98}, "rms_radius_Å": 2.3, "without_that_electron_it_is_a": "doublet"}, "notes": ["Ag(CNMe)⁻ has 1 stretched or broken Ag–C bond (6.17 Å). Without the long bond, its pieces are Ag (Hirshfeld charge -0.84) and C2H3N (Hirshfeld charge -0.16).", "A spectrum is unlikely to show the adiabatic value, since that form is so unlike the neutral, and a barrier may lie between them.", "In the search's def2-SVP, the lowest form with the neutral's bonds is a triplet 1.1 eV higher, which may not be a minimum."]}, "breaking": {"a_threshold_is": "The least energy that an electron has to bring, for two parts at rest in their lowest forms. An ion can appear later than that, since no barrier or rate of breaking is calculated, and attachment happens only at the molecule's resonances, which aren't calculated either. A negative threshold means that the step gives out energy. To break a bond into neutrals or an ion pair, an electron usually has to excite the molecule first, which can take several eV more than the energy given. Only the breaks that are listed were calculated, and another, such as one within a ligand or the loss of H2 or HX, may need less.", "breaks": [{"parts": [{"species": "Ag", "name": "silver atom", "spins": {"Ag": "doublet", "Ag⁺": "singlet", "Ag⁻": "singlet"}, "in_ωB97M-V_eV": {"adiabatic ionisation energy": 7.26, "adiabatic electron affinity": 1.09}}, {"species": "CNMe", "name": "methyl isocyanide", "spins": {"CNMe": "singlet", "CNMe⁺": "doublet", "CNMe⁻": "doublet"}, "in_ωB97M-V_eV": {"adiabatic ionisation energy": 11.43, "adiabatic electron affinity, to CNMe⁻ (as loosely held pieces)": -0.23}, "notes": ["CNMe⁻ has 1 stretched or broken N–C bond (3.40 Å). Without the long bond, its pieces are CN (Hirshfeld charge -0.92) and CH3 (Hirshfeld charge -0.08).", "In the search's def2-SVP, the lowest form with the neutral's bonds is a doublet 0.9 eV higher, which may not be a minimum."]}], "thresholds": [{"bond dissociation energy at 0 K": "Ag(CNMe) → Ag + CNMe", "eV": {"ωB97M-V": 0.24, "PBE0-D3(BJ)": 0.31, "r²SCAN-D4": 0.46, "B2GP-PLYP-D3(BJ)": 0.29, "CCSD(T)": 0.29}, "agreement": "They agree on its sign, and span 0.22 eV (92% of ωB97M-V's).", "of_which_eV": {"zero-point": -0.02, "spin–orbit": 0.0}}, {"dissociative ionisation": "e⁻ + Ag(CNMe) → Ag⁺ + CNMe + 2 e⁻", "eV": {"ωB97M-V": 7.51, "PBE0-D3(BJ)": 7.95, "r²SCAN-D4": 8.25, "B2GP-PLYP-D3(BJ)": 7.85, "CCSD(T)": 7.85}, "agreement": "They agree on its sign, and span 0.74 eV (10% of ωB97M-V's).", "of_which_eV": {"zero-point": -0.02, "spin–orbit": 0.01}, "dissociation_energy_of_Ag(CNMe)⁺_into_these_in_ωB97M-V_eV": 2.26}, {"dissociative ionisation": "e⁻ + Ag(CNMe) → Ag + CNMe⁺ + 2 e⁻", "eV": {"ωB97M-V": 11.68, "PBE0-D3(BJ)": 11.5, "r²SCAN-D4": 11.53, "B2GP-PLYP-D3(BJ)": 11.56, "CCSD(T)": 11.55}, "agreement": "They agree on its sign, and span 0.18 eV (2% of ωB97M-V's).", "of_which_eV": {"zero-point": -0.01, "spin–orbit": 0.0}, "dissociation_energy_of_Ag(CNMe)⁺_into_these_in_ωB97M-V_eV": 6.43}, {"dissociative attachment": "e⁻ + Ag(CNMe) → Ag⁻ + CNMe", "eV": {"ωB97M-V": -0.84, "PBE0-D3(BJ)": -0.81, "r²SCAN-D4": -0.76, "B2GP-PLYP-D3(BJ)": -0.86, "CCSD(T)": -0.99}, "agreement": "They agree on its sign, and span 0.23 eV (27% of ωB97M-V's).", "of_which_eV": {"zero-point": -0.02, "spin–orbit": 0.0}, "dissociation_energy_of_Ag(CNMe)⁻_into_these_in_ωB97M-V_eV": 0.44}, {"dissociative attachment": "e⁻ + Ag(CNMe) → Ag + CNMe⁻ (as loosely held pieces)", "eV": {"ωB97M-V": 0.47, "PBE0-D3(BJ)": 0.63, "r²SCAN-D4": 0.56, "B2GP-PLYP-D3(BJ)": 0.47, "CCSD(T)": 0.45}, "agreement": "They agree on its sign, and span 0.18 eV (38% of ωB97M-V's).", "of_which_eV": {"zero-point": -0.27, "spin–orbit": 0.0}, "dissociation_energy_of_Ag(CNMe)⁻_into_these_in_ωB97M-V_eV": 1.76}, {"ion pair": "e⁻ + Ag(CNMe) → Ag⁺ + CNMe⁻ (as loosely held pieces) + e⁻", "eV": {"ωB97M-V": 7.74, "PBE0-D3(BJ)": 8.26, "r²SCAN-D4": 8.35, "B2GP-PLYP-D3(BJ)": 8.02, "CCSD(T)": 8.01}, "agreement": "They agree on its sign, and span 0.61 eV (8% of ωB97M-V's).", "of_which_eV": {"zero-point": -0.27, "spin–orbit": 0.01}}]}], "notes": ["In ωB97M-V the lowest dissociative ionisation here is e⁻ + Ag(CNMe) → Ag⁺ + CNMe + 2 e⁻, at 7.51 eV. It's the lowest in the other methods too.", "In ωB97M-V the lowest dissociative attachment here is e⁻ + Ag(CNMe) → Ag⁻ + CNMe, at -0.84 eV. It's the lowest in the other methods too."]}, "structures": [{"species": "Ag(CNMe)", "spin": "doublet", "⟨S²⟩_in_ωB97M-V": 0.75, "starts_relaxed": {"by the learned potential": 48, "by DFT": 6}, "in_ωB97X-D3(BJ)": {"parts": [{"part": "Ag", "count": 1, "Hirshfeld_charge_e": -0.1, "Hirshfeld_spin": 0.9}, {"part": "CNMe", "count": 1, "distances_Å": {"Ag–C": 2.305}, "Hirshfeld_charge_e": 0.1, "Hirshfeld_spin": 0.1}], "zero_point_energy_eV": 1.257, "harmonic_wavenumbers_cm⁻¹": "27 48 133 292 298 972 1151 1155 1461 1496 1497 2302 3089 3174 3178", "atoms_Å": "Ag 0.000 0.000 0.000; C 1.214 0.380 -1.922; N 1.462 1.087 -2.807; C 1.745 1.978 -3.882; H 2.805 2.232 -3.870; H 1.149 2.884 -3.763; H 1.494 1.495 -4.826"}}, {"species": "Ag(CNMe)⁺", "spin": "singlet", "starts_relaxed": {"by the learned potential": 22, "by DFT": 3}, "in_ωB97X-D3(BJ)": {"parts": [{"part": "Ag", "count": 1, "Hirshfeld_charge_e": 0.69}, {"part": "CNMe", "count": 1, "distances_Å": {"Ag–C": 2.11}, "Hirshfeld_charge_e": 0.31}], "zero_point_energy_eV": 1.292, "harmonic_wavenumbers_cm⁻¹": "125 127 262 365 367 950 1151 1151 1456 1484 1485 2416 3101 3199 3199", "atoms_Å": "Ag 0.000 0.000 0.000; C 0.704 0.983 -1.730; N 1.086 1.517 -2.670; C 1.564 2.185 -3.846; H 2.638 2.332 -3.745; H 1.053 3.144 -3.928; H 1.344 1.560 -4.710"}}, {"species": "Ag(CNMe)⁻", "spin": "singlet", "spins_relaxed": ["singlet", "triplet"], "starts_relaxed": {"by the learned potential": 33, "by DFT": 5}, "in_ωB97X-D3(BJ)": {"parts": [{"part": "Ag", "count": 1, "Hirshfeld_charge_e": -0.84}, {"part": "CNMe", "count": 1, "distances_Å": {"Ag–C": 6.17}, "Hirshfeld_charge_e": -0.16}], "zero_point_energy_eV": 1.243, "harmonic_wavenumbers_cm⁻¹": "37 38 59 295 297 920 1122 1122 1424 1480 1480 2288 3105 3196 3196", "atoms_Å": "Ag 0.000 0.000 0.000; C 1.755 -4.057 -4.304; N 1.424 -3.296 -3.491; C 1.016 -2.355 -2.486; H 1.877 -2.020 -1.911; H 0.301 -2.815 -1.806; H 0.548 -1.489 -2.949"}}], "run_times": ["search over shapes, conformers and spins, with the learned potential OrbMol-v2 (7 atoms): 37 s on 4 vCPUs (AMD EPYC).", "ωB97X-D3(BJ) relaxations of a neutral species, with its vibrations, and its single points in four functionals and with spin–orbit coupling, and its ions at that structure, its Hartree–Fock orbitals and its dipole in small fields, in PySCF, 3 runs (1 to 7 atoms): 47 to 886 s each on 4 vCPUs (AMD EPYC).", "CCSD(T) in a quadruple-zeta basis, in PySCF, 6 runs (7 atoms): 63 to 441 s each on 16 vCPUs (AMD EPYC, Intel Xeon).", "search over the ions' shapes, conformers and spins, with the learned potential OrbMol-v2, 2 runs (6 to 7 atoms): 18 to 31 s each on 4 vCPUs (AMD EPYC, Intel Xeon).", "ωB97X-D3(BJ) relaxations of a cation, with its vibrations, and its single points in four functionals and with spin–orbit coupling, in PySCF, 3 runs (1 to 7 atoms): 18 to 260 s each on 4 vCPUs (AMD EPYC).", "ωB97X-D3(BJ) relaxations of an anion, with its vibrations, and its single points in four functionals and with spin–orbit coupling, in PySCF, 3 runs (1 to 7 atoms): 31 to 569 s each on 4 vCPUs (AMD EPYC).", "ωB97X-D3(BJ) relaxations of a neutral species, with a single point in ωB97M-V, in PySCF (7 atoms): 35 s on 4 vCPUs (AMD EPYC).", "CCSD(T) in a quadruple-zeta basis, in PySCF, 6 runs (1 to 6 atoms): 10 to 83 s each on 4 vCPUs (AMD EPYC, Intel Xeon)."]}